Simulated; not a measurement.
{"formula": "C2H8CoMoN2O4", "space_group": "P2_1/c", "property": "effective masses", "method": {"name": "r²SCAN+rVV10 without spin–orbit coupling or phonons, as the bare bands' conductivity masses, averaged over each edge's carriers at 300 K", "program": "The DFT code and BoltzTraP2 26.3.1"}, "notes": ["The layers lie in the bc plane.", "A carrier's mass is the harmonic mean over directions.", "The distance to the next band is the least at one k-point, among the states within 0.1 eV of the edge.", "A density-of-states mass is that of one band with both spins which would hold as many carriers.", "The moments are held in their order, which a real crystal may have lost at 300 K. Another order, even of nearly the same energy, can halve or double a heavy mass.", "Values are capped at 50 mₑ. A heavier mass is only rough, and the interpolation's noise can make it far too light.", "The remaining notes are on the crystal's structure and ground state.", "Without a U, the gap in r²SCAN+rVV10 of a compound with moments on an open d shell can be several times too narrow.", "r²SCAN+rVV10 can choose the wrong magnetic order, or give one to a crystal that really has none."], "caution": "Some of these results are doubtful; see the notes after them.", "structure": {"cell": {"a": 10.19, "b": 9.518, "c": 7.089, "beta": 106.93}, "sites": [["N", "4e", 0.1638, 0.049, 0.2604], ["N", "4e", 0.3282, 0.691, 0.8045], ["H", "4e", -0.0059, 0.5946, 0.6788], ["H", "4e", 0.1073, 0.5931, 0.5283], ["H", "4e", 0.1293, 0.1308, 0.1667], ["H", "4e", 0.1391, 0.6943, 0.2507], ["H", "4e", 0.1415, 0.0731, 0.3884], ["H", "4e", 0.1794, 0.6897, 0.9538], ["H", "4e", 0.3452, 0.7388, 0.6859], ["H", "4e", 0.3942, 0.7382, 0.924], ["Co", "4e", 0.377, 0.025, 0.3127], ["Mo", "4e", 0.3413, 0.1026, 0.7923], ["C", "4e", 0.1012, 0.5856, 0.679], ["C", "4e", 0.184, 0.703, 0.8028], ["O", "4e", 0.1693, 0.1337, 0.6689], ["O", "4e", 0.3548, 0.0093, 0.0143], ["O", "4e", 0.4115, 0.0064, 0.624], ["O", "4e", 0.424, 0.2324, 0.346]], "relaxed_in": "r²SCAN+rVV10", "starting_structure": "a measured one from the Crystallography Open Database"}, "values": {"electron_mass_mₑ": "over 50", "electron_masses_by_direction_mₑ": {"along c": "over 50", "along b": "over 50", "normal to the bc plane": "over 50"}, "electron_mass_within_layers_mₑ": "over 50", "electron_density_of_states_mass_mₑ": 14, "effective_density_of_conduction_states_at_300_K_per_cm3": 1.3e+21, "conduction_bottom_at": "Γ", "distance_to_the_next_conduction_band_of_its_spin_eV": 0.0, "distance_to_the_conduction_bottom_of_the_other_spin_eV": 0.7, "hole_mass_mₑ": 15, "hole_masses_by_direction_mₑ": {"along b": 8.2, "along c": 14, "normal to the bc plane": "over 50"}, "hole_mass_within_layers_mₑ": 10, "hole_density_of_states_mass_mₑ": 7.1, "effective_density_of_valence_states_at_300_K_per_cm3": 4.8e+20, "valence_top_at": "Γ", "distance_to_the_next_valence_band_of_its_spin_eV": 0.0, "distance_to_the_valence_top_of_the_other_spin_eV": 0.4}, "ground_state": {"method": "r²SCAN+rVV10", "program": "dft", "energy_above_hull_meV_per_atom": 78, "magnetic_order": "ferromagnetic", "kind_of_order_is_decided_in_this_method": false}, "notes_on_the_results": {"notes": ["Electrons, whose edge lies at Γ: 59 mₑ along c, 85 along b and 1100 normal to the bc plane, with a harmonic mean of 100. Within the layers the mass runs from 59 mₑ along c to 85 along b, with a harmonic mean of 70. Their density-of-states mass, that of one band with both spins which would hold as many carriers as all their valleys do, is 13.8 mₑ. At the edge's own wavevector, the next band of its spin lies 0.05 eV higher. Among the states within 0.1 eV of the edge, that vertical distance falls to zero. The other spin's edge lies about 0.70 eV higher.", "Holes, whose edge lies at Γ: 8.20 mₑ along b, 14.0 along c and over 450 normal to the bc plane, with a harmonic mean of 15.3. Within the layers the mass runs from 8.20 mₑ along b to 14.0 along c, with a harmonic mean of 10.3. Their density-of-states mass, that of one band with both spins which would hold as many carriers as all their valleys do, is 7.15 mₑ. At the edge's own wavevector, the next band of its spin lies 0.09 eV lower. Among the states within 0.1 eV of the edge, that vertical distance falls to zero. The other spin's edge lies about 0.40 eV lower.", "The gap of these bands, 1.53 eV, is well under HSE06's, 3.83, but HSE06 can overstate the gaps of such compounds, so either may be the nearer.", "The remaining notes are on the crystal's structure and ground state.", "Its volume ends 5% smaller than in the measured structure from which it began. The calculation leaves out thermal and zero-point expansion.", "The magnetic order is undecided, since the lowest states are too close to rank with confidence.", "The gap depends on the order: in r²SCAN+rVV10 and on the same k-points, another state, with opposed spins and no net moment, has a gap that is 0.11 eV wider."], "on_the_method": {"known_error": "We have no test on magnets or on bands as narrow as its electrons' and holes', whose masses depend strongly on the functional, and whose real carriers often hop as small polarons."}}, "run_times": {"this_property": ["r²SCAN+rVV10 single point with band energies, 7 runs (72 atoms, 72 k-points, spin-polarised): from 70 s (bands at 5 k-points) to 3.4 min (bands at 160 k-points) on 16 vCPUs (AMD EPYC), summing to 18 min.", "BoltzTraP2, band interpolation and Boltzmann transport (72 atoms, 16 bands, 142 irreducible k-points): 6 s on 4 vCPUs (AMD EPYC).", "Together these used 4.7 vCPU-hours."]}}